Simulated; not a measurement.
{"molecule": "Ru(C4H6)(CO)2", "what": "How (butadiene)dicarbonylruthenium ionises, takes up an electron and breaks into ions, in the gas", "formula": "C6H6O2Ru", "ligands": {"C4H6": "butadiene", "CO": "carbonyl"}, "about": "Each species is calculated as one molecule in vacuum, in its lowest form found. Molecules are chosen to fill series, and some have never been made.", "series": ["The ions of M(C4H6)(CO)2, in the gas", "The ions of Ru(CO)2L (L neutral), in the gas", "The ions of Ru(C4H6)(CO)ₙ, in the gas", "Ions by the loss of C4H6 from M(C4H6)(CO)2, in the gas", "Ions by the loss of L from Ru(CO)2L (L neutral), in the gas", "Ions by the loss of C4H6 from Ru(C4H6)(CO)ₙ, in the gas", "Ions by the loss of CO from M(C4H6)(CO)2, in the gas", "Ions by the loss of CO from Ru(CO)2L (L neutral), in the gas", "Ions by the loss of CO from Ru(C4H6)(CO)ₙ, in the gas"], "method": {"program": "PySCF 2.15.1, with density fitting. Our own code converges most of its orbitals, by direct minimisation, moves the atoms, and does some of its sums in a faster order.", "structures": "Relaxed in ωB97X-D3(BJ) and def2-TZVP (def2-SVP on C and H past 12 atoms), with core potentials beyond Kr, and with diffuse s and p functions for an anion. Differences of its forces gave the harmonic vibrations. Hirshfeld's charges and spins rest on spherical, spin-restricted Hartree–Fock atoms in their ground configurations, with fractional fillings.", "search": "A neutral's shapes, conformers and spins were searched with the learned potential OrbMol-v2, and then with DFT. Each ion was relaxed in its likely spins, first in def2-SVP, from the neutral's structure, from forms that the potential proposed and, with up to 8 atoms, from stretched and bent ones. It's the lowest form that any start reached, even if its bonds changed. Other isomers weren't searched for, and may lie lower.", "energies": "Differences of single points on those structures, with all electrons and scalar relativity (X2C), in x2c-TZVPPall with diffuse s, p and d functions (on H, x2c-TZVPall with a diffuse s). Each electronic state is the lowest found in ωB97X-D3(BJ), and the other methods start from it. Open shells are unrestricted, and so is a singlet where that was found to lower it. The main method is ωB97M-V, whose VV10 term is added after convergence, and B2GP-PLYP is a double hybrid. Each species has the spin that is lowest in ωB97M-V, unless all three other functionals put another lower. PBE0, and r²SCAN more so, tend to spread a hole or an extra electron too widely, which makes such ions too stable. An anion counts only if it holds its electron, in ωB97M-V and at its own structure, since the energy of one that doesn't depends on the basis.", "shared_terms": "Every method's value includes the same spin–orbit shift, from two-component X2C with Boettger's screening, in a split-valence basis, with 30% exact and 70% non-collinear Slater exchange, whose spin part is scaled where a transition metal's spin would otherwise change. In tests that scaling itself lowered a state by up to 0.14 eV (2% of an ionisation energy), and which states had it isn't recorded. The shift can also miss much of a degenerate level's lowering, which matters most in small radicals of heavy metals. Adiabatic values and thresholds are for 0 K, with the same unscaled zero-point energies. Vertical ones have none. An affinity is positive where the anion lies below the neutral.", "neutrals_whose_search_was_refined_in_PBE0-D3(BJ)_in_dft": ["Ru(C4H6)(CO)2", "Ru(CO)2", "1,3-C4H6", "CO"]}, "checks_against_measurements": ["On 24 measured vertical ionisation energies of transition metals' compounds (d⁰ and d¹⁰ halides and oxides, metallocenes and two carbonyls), ωB97M-V is off by a mean of 0.22 eV (2.3%), which passes the limit of 5% that was set beforehand, as do its trends. It had no case like this one, so this counts as unchecked.", "On 23 measured adiabatic ionisation energies of transition metals' compounds (small oxides, carbonyls, Cp compounds and three monofluorides), ωB97M-V is off by a mean of 0.22 eV (2.9%), which passes the limit of 5% that was set beforehand, as do its trends. It had no case like this one, so this counts as unchecked.", "On 36 measured adiabatic electron affinities of transition metals' compounds (mostly oxides and carbonyls, with only two halides), ωB97M-V is off by a mean of 0.20 eV (9.8%), which passes the limit of 12% that was set beforehand, as do its trends. It had no case like this one, so this counts as unchecked.", "On 14 measured vertical detachment energies (two thirds of them of metal halides' closed-shell anions), ωB97M-V is off by a mean of 0.13 eV (2.7%), but that is too few to judge. It gave no value for 1 more. Its mean signed error is -2.0%, and its largest is 0.22 eV. Its differences between related molecules are 17% off, and 5 of the 5 that are clearly not zero have the right sign. The other methods' mean errors are PBE0-D3(BJ) 11.1% on 14, r²SCAN-D4 15.0% on 14, B2GP-PLYP-D3(BJ) 5.4% on 14, CCSD(T) 1.2% on 14.", "On 16 measured thresholds of dissociative ionisation (of halomethanes, three hydrides and three carbonyls), ωB97M-V is off by a mean of 0.25 eV (2.1%), which passes the limit of 3% that was set beforehand, as do its trends. It had no case like this one, so this counts as unchecked.", "Vertical affinities and the other thresholds have no check of their own."], "check_of_the_search": "120 of these molecules, of up to 25 atoms, were drawn at random and calculated again from other starts, with twice the search. Of 63 main-group ones, 59 kept their ionisation energies and adiabatic affinity within 0.05 eV (about 0.5% of an ionisation energy), and in 1 a value changed by over 0.2 eV or only one search found the ion. Of 57 with a transition metal, 54 kept their ionisation energies and adiabatic affinity within 0.05 eV (about 0.5% of an ionisation energy), and in none a value changed by over 0.2 eV or only one search found the ion.", "check_in_a_second_code": "Psi4 1.11 repeated ωB97M-V's single points for 56 small molecules drawn at random, from its own first guess and with no search for the electronic state. Of 99 adiabatic ionisation energies and affinities, 88 agree within 0.02 eV (about 0.2% of an ionisation energy, or 1% of an affinity), and 9 differ by over 0.1 eV. In 8 of those Psi4's total energies are the higher, as they would be if it stopped in a higher state. The median difference is 0.3 meV. ", "doubts": ["Some of these results are doubtful; see the notes after them."], "ionisation": {"vertical_ionisation_energy": {"eV": {"ωB97M-V": 8.07, "PBE0-D3(BJ)": 8.13, "r²SCAN-D4": 8.17, "B2GP-PLYP-D3(BJ)": 8.35}, "agreement": "They agree on its sign, and span 0.28 eV (3% of ωB97M-V's).", "of_which_eV": {"spin–orbit": -0.01}}, "adiabatic_ionisation_energy": {"eV": {"ωB97M-V": 6.99, "PBE0-D3(BJ)": 7.13, "r²SCAN-D4": 7.31, "B2GP-PLYP-D3(BJ)": 7.42}, "agreement": "They agree on its sign, and span 0.43 eV (6% of ωB97M-V's).", "of_which_eV": {"zero-point": 0.02, "spin–orbit": 0.0}}, "the_ion's_relaxation_from_the_neutral's_structure_in_ωB97M-V_eV": -1.11, "the_orbital_that_is_emptied_in_ωB97M-V": {"percent_on": {"Ru 4d": 62, "C 2p": 24, "O 2p": 7}, "rms_radius_Å": 1.7, "without_that_electron_it_is_a": "doublet"}}, "attachment": {"vertical_electron_affinity": {"eV": {"ωB97M-V": 0.89, "PBE0-D3(BJ)": 0.98, "r²SCAN-D4": 1.05, "B2GP-PLYP-D3(BJ)": 0.98}, "agreement": "They agree on its sign, and span 0.16 eV (18% of ωB97M-V's).", "of_which_eV": {"spin–orbit": 0.0}}, "adiabatic_electron_affinity": {"eV": {"ωB97M-V": 1.2, "PBE0-D3(BJ)": 1.31, "r²SCAN-D4": 1.43, "B2GP-PLYP-D3(BJ)": 1.32}, "agreement": "They agree on its sign, and span 0.23 eV (19% of ωB97M-V's).", "of_which_eV": {"zero-point": 0.07, "spin–orbit": 0.0}}, "anion's_vertical_detachment_energy": {"eV": {"ωB97M-V": 1.52, "PBE0-D3(BJ)": 1.58, "r²SCAN-D4": 1.62, "B2GP-PLYP-D3(BJ)": 1.55}, "agreement": "They agree on its sign, and span 0.10 eV (7% of ωB97M-V's).", "of_which_eV": {"spin–orbit": 0.0}}, "the_ion's_relaxation_from_the_neutral's_structure_in_ωB97M-V_eV": -0.23, "the_extra_electron's_orbital_in_the_relaxed_anion_in_ωB97M-V": {"percent_on": {"C 2p": 40, "Ru 4d": 34, "Ru 5s": 9, "O 2p": 7, "beyond the free atoms' filled and partly filled shells": 6}, "rms_radius_Å": 2.0, "without_that_electron_it_is_a": "singlet"}}, "breaking": {"a_threshold_is": "The least energy that an electron has to bring, for two parts at rest in their lowest forms. An ion can appear later than that, since no barrier or rate of breaking is calculated, and attachment happens only at the molecule's resonances, which aren't calculated either. A negative threshold means that the step gives out energy. To break a bond into neutrals or an ion pair, an electron usually has to excite the molecule first, which can take several eV more than the energy given. Only the breaks that are listed were calculated, and another, such as one within a ligand or the loss of H2 or HX, may need less.", "breaks": [{"parts": [{"species": "Ru(CO)2", "name": "dicarbonylruthenium", "spins": {"Ru(CO)2": "singlet", "Ru(CO)2⁺": "doublet", "Ru(CO)2⁻": "doublet"}, "in_ωB97M-V_eV": {"adiabatic ionisation energy": 7.21, "adiabatic electron affinity": 1.18}}, {"species": "1,3-C4H6", "name": "1,3-butadiene", "spins": {"1,3-C4H6": "singlet", "1,3-C4H6⁺": "doublet"}, "in_ωB97M-V_eV": {"adiabatic ionisation energy": 8.76}, "notes": ["No form of 1,3-C4H6⁻ was found that holds its electron and lies less than 1 eV above 1,3-C4H6, in ωB97X-D3(BJ) and without zero-point energy."]}], "thresholds": [{"bond dissociation energy at 0 K": "Ru(C4H6)(CO)2 → Ru(CO)2 + 1,3-C4H6", "eV": {"ωB97M-V": 2.69, "PBE0-D3(BJ)": 2.72, "r²SCAN-D4": 2.78, "B2GP-PLYP-D3(BJ)": 2.79}, "agreement": "They agree on its sign, and span 0.10 eV (4% of ωB97M-V's).", "of_which_eV": {"zero-point": -0.1, "spin–orbit": 0.01}}, {"dissociative ionisation": "e⁻ + Ru(C4H6)(CO)2 → Ru(CO)2⁺ + 1,3-C4H6 + 2 e⁻", "eV": {"ωB97M-V": 9.9, "PBE0-D3(BJ)": 10.17, "r²SCAN-D4": 10.38, "B2GP-PLYP-D3(BJ)": 10.61}, "agreement": "They agree on its sign, and span 0.71 eV (7% of ωB97M-V's).", "of_which_eV": {"zero-point": -0.1, "spin–orbit": 0.0}, "dissociation_energy_of_Ru(C4H6)(CO)2⁺_into_these_in_ωB97M-V_eV": 2.91}, {"dissociative ionisation": "e⁻ + Ru(C4H6)(CO)2 → Ru(CO)2 + 1,3-C4H6⁺ + 2 e⁻", "eV": {"ωB97M-V": 11.44, "PBE0-D3(BJ)": 11.41, "r²SCAN-D4": 11.4, "B2GP-PLYP-D3(BJ)": 11.6}, "agreement": "They agree on its sign, and span 0.20 eV (2% of ωB97M-V's).", "of_which_eV": {"zero-point": -0.12, "spin–orbit": 0.01}, "dissociation_energy_of_Ru(C4H6)(CO)2⁺_into_these_in_ωB97M-V_eV": 4.46}, {"dissociative attachment": "e⁻ + Ru(C4H6)(CO)2 → Ru(CO)2⁻ + 1,3-C4H6", "eV": {"ωB97M-V": 1.51, "PBE0-D3(BJ)": 1.35, "r²SCAN-D4": 1.28, "B2GP-PLYP-D3(BJ)": 1.41}, "agreement": "They agree on its sign, and span 0.23 eV (15% of ωB97M-V's).", "of_which_eV": {"zero-point": -0.15, "spin–orbit": -0.01}, "dissociation_energy_of_Ru(C4H6)(CO)2⁻_into_these_in_ωB97M-V_eV": 2.71}, {"ion pair": "e⁻ + Ru(C4H6)(CO)2 → Ru(CO)2⁻ + 1,3-C4H6⁺ + e⁻", "eV": {"ωB97M-V": 10.27, "PBE0-D3(BJ)": 10.03, "r²SCAN-D4": 9.9, "B2GP-PLYP-D3(BJ)": 10.22}, "agreement": "They agree on its sign, and span 0.37 eV (4% of ωB97M-V's).", "of_which_eV": {"zero-point": -0.17, "spin–orbit": -0.01}}]}, {"parts": [{"species": "Ru(C4H6)(CO)", "name": "(butadiene)(carbonyl)ruthenium", "spins": {"Ru(C4H6)(CO)": "singlet", "Ru(C4H6)(CO)⁺": "doublet", "Ru(C4H6)(CO)⁻": "doublet"}, "in_ωB97M-V_eV": {"adiabatic ionisation energy": 6.91, "adiabatic electron affinity": 0.84}}, {"species": "CO", "name": "carbon monoxide", "spins": {"CO": "singlet", "CO⁺": "doublet"}, "in_ωB97M-V_eV": {"adiabatic ionisation energy": 14.21}, "notes": ["No form of CO⁻ was found that holds its electron and lies less than 1 eV above CO, in ωB97X-D3(BJ) and without zero-point energy."]}], "thresholds": [{"bond dissociation energy at 0 K": "Ru(C4H6)(CO)2 → Ru(C4H6)(CO) + CO", "eV": {"ωB97M-V": 1.74, "PBE0-D3(BJ)": 1.99, "r²SCAN-D4": 2.17, "B2GP-PLYP-D3(BJ)": 2.05}, "agreement": "They agree on its sign, and span 0.43 eV (25% of ωB97M-V's).", "of_which_eV": {"zero-point": -0.11, "spin–orbit": -0.01}}, {"dissociative ionisation": "e⁻ + Ru(C4H6)(CO)2 → Ru(C4H6)(CO)⁺ + CO + 2 e⁻", "eV": {"ωB97M-V": 8.65, "PBE0-D3(BJ)": 9.01, "r²SCAN-D4": 9.28, "B2GP-PLYP-D3(BJ)": 9.27}, "agreement": "They agree on its sign, and span 0.63 eV (7% of ωB97M-V's).", "of_which_eV": {"zero-point": -0.1, "spin–orbit": -0.01}, "dissociation_energy_of_Ru(C4H6)(CO)2⁺_into_these_in_ωB97M-V_eV": 1.66}, {"dissociative ionisation": "e⁻ + Ru(C4H6)(CO)2 → Ru(C4H6)(CO) + CO⁺ + 2 e⁻", "eV": {"ωB97M-V": 15.96, "PBE0-D3(BJ)": 15.97, "r²SCAN-D4": 16.0, "B2GP-PLYP-D3(BJ)": 16.07}, "agreement": "They agree on its sign, and span 0.11 eV (1% of ωB97M-V's).", "of_which_eV": {"zero-point": -0.1, "spin–orbit": -0.01}, "dissociation_energy_of_Ru(C4H6)(CO)2⁺_into_these_in_ωB97M-V_eV": 8.97}, {"dissociative attachment": "e⁻ + Ru(C4H6)(CO)2 → Ru(C4H6)(CO)⁻ + CO", "eV": {"ωB97M-V": 0.91, "PBE0-D3(BJ)": 1.06, "r²SCAN-D4": 1.16, "B2GP-PLYP-D3(BJ)": 1.08}, "agreement": "They agree on its sign, and span 0.25 eV (27% of ωB97M-V's).", "of_which_eV": {"zero-point": -0.19, "spin–orbit": 0.0}, "dissociation_energy_of_Ru(C4H6)(CO)2⁻_into_these_in_ωB97M-V_eV": 2.1}, {"ion pair": "e⁻ + Ru(C4H6)(CO)2 → Ru(C4H6)(CO)⁻ + CO⁺ + e⁻", "eV": {"ωB97M-V": 15.12, "PBE0-D3(BJ)": 15.04, "r²SCAN-D4": 14.99, "B2GP-PLYP-D3(BJ)": 15.11}, "agreement": "They agree on its sign, and span 0.13 eV (1% of ωB97M-V's).", "of_which_eV": {"zero-point": -0.19, "spin–orbit": 0.0}}]}], "notes": ["In ωB97M-V the lowest dissociative ionisation here is e⁻ + Ru(C4H6)(CO)2 → Ru(C4H6)(CO)⁺ + CO + 2 e⁻, at 8.65 eV. It's the lowest in the other methods too.", "In ωB97M-V the lowest dissociative attachment here is e⁻ + Ru(C4H6)(CO)2 → Ru(C4H6)(CO)⁻ + CO, at 0.91 eV. It's the lowest in the other methods too."]}, "structures": [{"species": "Ru(C4H6)(CO)2", "spin": "singlet", "in_ωB97X-D3(BJ)": {"parts": [{"part": "Ru", "count": 1, "Hirshfeld_charge_e": 0.31}, {"part": "C4H6", "count": 1, "distances_Å": {"Ru–C": [2.074, 2.153, 2.194, 2.209]}, "Hirshfeld_charge_e": -0.15}, {"part": "CO", "count": 2, "distances_Å": {"Ru–C": 1.892}, "Hirshfeld_charge_e": -0.08}], "angles_degrees": {"C–Ru–C": [96], "C–Ru–C4H6": [124, 125]}, "zero_point_energy_eV": 2.891, "atoms_Å": "Ru 0.000 0.000 0.000; C 1.859 0.064 1.192; C 0.960 1.070 1.657; C -0.378 0.749 1.983; C -0.757 -0.646 1.820; H 1.897 -0.910 1.690; H 2.819 0.401 0.791; H 1.224 2.129 1.551; H -1.095 1.539 2.222; H -1.824 -0.879 1.908; H -0.120 -1.422 2.261; C -1.742 0.174 -0.717; O -2.809 0.278 -1.123; C 0.426 -1.612 -0.906; O 0.649 -2.665 -1.298"}}, {"species": "Ru(C4H6)(CO)2⁺", "spin": "doublet", "⟨S²⟩_in_ωB97M-V": 0.75, "spins_relaxed": ["doublet", "quartet"], "starts_relaxed": {"by the learned potential": 26, "by DFT": 4}, "in_ωB97X-D3(BJ)": {"parts": [{"part": "Ru", "count": 1, "Hirshfeld_charge_e": 0.39, "Hirshfeld_spin": 0.97}, {"part": "C4H6", "count": 1, "distances_Å": {"Ru–C": [2.211, 2.212, 2.37, 2.37]}, "Hirshfeld_charge_e": 0.42, "Hirshfeld_spin": 0.02}, {"part": "CO", "count": 2, "distances_Å": {"Ru–C": 1.939}, "Hirshfeld_charge_e": 0.09, "Hirshfeld_spin": 0.0}], "angles_degrees": {"C–Ru–C": [91], "C–Ru–C4H6": [135]}, "zero_point_energy_eV": 2.908, "atoms_Å": "Ru 0.000 0.000 0.000; C -0.449 -0.474 -2.278; C -1.564 -0.096 -1.560; C -1.971 -0.912 -0.415; C -2.216 -0.287 0.789; H -0.092 -1.511 -2.265; H -0.038 0.181 -3.051; H -2.014 0.894 -1.703; H -1.878 -2.004 -0.471; H -2.475 0.779 0.831; H -2.388 -0.874 1.696; C 0.567 0.018 1.854; O 0.878 0.018 2.941; C 1.740 0.641 -0.567; O 2.746 1.019 -0.917"}}, {"species": "Ru(C4H6)(CO)2⁻", "spin": "doublet", "⟨S²⟩_in_ωB97M-V": 0.76, "starts_relaxed": {"by the learned potential": 22, "by DFT": 2}, "in_ωB97X-D3(BJ)": {"parts": [{"part": "Ru", "count": 1, "Hirshfeld_charge_e": 0.17, "Hirshfeld_spin": 0.58}, {"part": "C4H6", "count": 1, "distances_Å": {"Ru–C": [2.174, 2.189, 2.191, 2.219]}, "Hirshfeld_charge_e": -0.59, "Hirshfeld_spin": 0.16}, {"part": "CO", "count": 2, "distances_Å": {"Ru–C": 1.868}, "Hirshfeld_charge_e": -0.3, "Hirshfeld_spin": 0.13}], "angles_degrees": {"C–Ru–C": [96], "C–Ru–C4H6": [126, 130]}, "zero_point_energy_eV": 2.821, "atoms_Å": "Ru 0.000 0.000 0.000; C 1.863 0.193 1.190; C 0.921 1.214 1.573; C -0.379 0.813 1.981; C -0.691 -0.597 1.990; H 1.973 -0.696 1.824; H 2.805 0.532 0.742; H 1.129 2.279 1.417; H -1.148 1.576 2.145; H -1.738 -0.868 2.164; H 0.023 -1.300 2.437; C -1.606 0.437 -0.850; O -2.636 0.663 -1.350; C 0.340 -1.540 -0.986; O 0.544 -2.549 -1.536"}}], "notes_on_the_results": {"doubts": ["ωB97M-V lies 0.36 eV outside the other functionals' range for e⁻ + Ru(C4H6)(CO)2 → Ru(C4H6)(CO)⁺ + CO + 2 e⁻, so the main value is unsure. In smaller compounds of transition metals where it did so, CCSD(T) usually lay towards the others."]}, "run_times": ["ωB97X-D3(BJ) relaxations of a neutral species, with its vibrations, and its single points in four functionals and with spin–orbit coupling, and its ions at that structure, its Hartree–Fock orbitals and its dipole in small fields, in PySCF, 2 runs (13 to 15 atoms): 960 to 1,429 s each on 8 vCPUs (AMD EPYC).", "search over the ions' shapes, conformers and spins, with the learned potential OrbMol-v2, 4 runs (5 to 15 atoms): 17 to 75 s each on 4 vCPUs (AMD EPYC, Intel Xeon).", "ωB97X-D3(BJ) relaxations of a cation, with its vibrations, and its single points in four functionals and with spin–orbit coupling, in PySCF, 2 runs (13 to 15 atoms): 648 to 1,329 s each on 8 vCPUs (AMD EPYC, Intel Xeon).", "ωB97X-D3(BJ) relaxations of an anion, with its vibrations, and its single points in four functionals and with spin–orbit coupling, in PySCF, 2 runs (13 to 15 atoms): 1,044 to 1,391 s each on 8 vCPUs (AMD EPYC, Intel Xeon).", "ωB97X-D3(BJ) relaxations of a neutral species, with its vibrations, and its single points in four functionals and with spin–orbit coupling, and its ions at that structure, its Hartree–Fock orbitals and its dipole in small fields, in PySCF, 3 runs (2 to 10 atoms): 21 to 616 s each on 4 vCPUs (AMD EPYC).", "ωB97X-D3(BJ) relaxations of a cation, with its vibrations, and its single points in four functionals and with spin–orbit coupling, in PySCF, 3 runs (2 to 10 atoms): 26 to 617 s each on 4 vCPUs (AMD EPYC).", "ωB97X-D3(BJ) relaxations of an anion, with its vibrations, and its single points in four functionals and with spin–orbit coupling, in PySCF (5 atoms): 1,019 s on 4 vCPUs (AMD EPYC).", "ωB97X-D3(BJ) relaxations of an anion, in PySCF, 2 runs (2 to 10 atoms): 14 to 63 s each on 4 vCPUs (AMD EPYC).", "search over shapes, conformers and spins, with the learned potential OrbMol-v2 (13 atoms): 37 s on 4 vCPUs (AMD EPYC)."]}